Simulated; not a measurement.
{"formula": "ThNi", "space_group": "Pnma", "property": "plasma frequency and Fermi velocity", "method": {"name": "r²SCAN", "program": "The DFT code and BoltzTraP2 26.3.1", "known_error": "In our tests on 28 metals, its plasma frequencies missed the measured ones by 13% in the median and were mostly too high, most of all in the magnets Fe and FeSn, at 1.7 and 2.6 times the measured."}, "notes": ["BoltzTraP2 interpolated the bands from 1920 irreducible k-points. The sums over the Fermi surface are at 300 K, without spin–orbit coupling. The plasma frequency is Drude's, unscreened. All electrons are taken to have one mean free path λ, which isn't calculated. Correlations that make electrons heavier are left out.", "These are the figures of the magnetic order that is given, and can change much with that order."], "caution": "The crystal's structure or ground state is in some doubt; see the notes after the results.", "structure": {"cell": {"a": 14.01, "b": 4.272, "c": 5.728}, "sites": [["Th", "4c", 0.0338, 0.25, 0.2474], ["Th", "4c", 0.2838, 0.25, 0.0503], ["Ni", "4c", 0.1044, 0.25, 0.7666], ["Ni", "4c", 0.3554, 0.25, 0.5412]], "relaxed_in": "r²SCAN", "starting_structure": "a measured one from the Crystallography Open Database"}, "values": {"plasma_frequency_eV": 2.74, "rms_fermi_velocity_1e5_m_per_s": 2.81, "resistivity_times_mean_free_path_1e-16_ohm_m2": 20.3, "lowest_plasma_frequency_eV": 2.38, "highest_plasma_frequency_eV": 2.94, "resistivity_times_mean_free_path_along_best_axis_1e-16_ohm_m2": 17.6, "resistivity_times_mean_free_path_along_worst_axis_1e-16_ohm_m2": 26.0, "spin_polarisation_of_current_percent": -13}, "ground_state": {"method": "r²SCAN", "program": "dft", "energy_above_hull_meV_per_atom": 0, "magnetic_order": "ferromagnetic", "kind_of_order_is_decided_in_this_method": false}, "notes_on_the_results": {"notes": ["The plasma frequency is 2.94 eV along b, 2.87 along c and 2.38 along a, with a root mean square of 2.74.", "The resistivity times λ is 17.6 × 10⁻¹⁶ Ω m² along b, 19.0 along c and 26.0 along a, with a harmonic mean of 20.3.", "The mean plasma frequency is 1.81 eV for the majority spin and 2.06 eV for the minority spin, which add in squares. In these sums the two spins have 0.34 and 0.44 states per eV and atom, with root-mean-square velocities of 2.79 and 2.82 × 10⁵ m/s. With one relaxation time, the current's spin polarisation is 13%, in favour of the minority spin.", "The remaining notes are on the crystal's structure and ground state.", "The magnetic order is undecided, since the lowest states are too close to rank with confidence. DFT often gives a metal weak moments that the real one lacks, so this one's may not be real."]}, "run_times": {"this_property": ["r²SCAN single point with band energies, 16 runs (16 atoms, 288 k-points, spin-polarised): from 85 s (bands at 56 k-points) to 3.5 min (bands at 320 k-points) on 16 vCPUs (AMD EPYC), summing to 42 min.", "BoltzTraP2, band interpolation and Boltzmann transport, 5 runs (16 atoms): from 3 s (28 bands, 56 irreducible k-points) to 33 s (30 bands, 1,920 irreducible k-points) on 4 vCPUs (AMD EPYC), summing to 52 s.", "Together these used 11 vCPU-hours."]}}